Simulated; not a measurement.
{"formula": "Mg2CdZn2S5", "space_group": "I-4m2", "property": "phonon spectrum", "method": {"name": "harmonic phonons by finite displacements in r²SCAN", "program": "The DFT code for the forces and phonopy 4.13 for the dynamical matrices, with our own scripts for the force constants, their interpolation and the sums", "known_error": "In our tests of r²SCAN on insulators without moments, the highest optical frequency at Γ, without any longitudinal shift, was typically 1.3% from the measured one (91 crystals) and the entropy at 298 K 1.2% (62), with nine in ten within about 6 and 4%, but one soft polar mode was 30% too low. Those tests had phonopy's usual interpolation, and not this one, which hasn't been tested against measurement. It's least sure for the softest sound waves, which it can make too stiff or too soft, and so for the displacements, above all in layers, chains or molecules."}, "notes": ["The force constants are from frozen waves at 4 distinct wavevectors, on a superlattice that is at least 7 Å across.", "The LO–TO splitting is from Born charges and ε∞ found by perturbation theory with r²SCAN.", "On a superlattice under 10 Å across the displacements may be off by 5% or more, since it has few of the long waves on which they rest.", "The sums over the modes are given whether or not the crystal survives to each temperature, and leave out anharmonicity and thermal expansion.", "An instability between the calculated wavevectors could be missed, as could a weak one to a uniform strain.", "The Debye temperature is that of a Debye spectrum with the same mean frequency, and can lie far from the usual one, which rests on the sound waves.", "Wavevectors q are in the reciprocal axes of the conventional cell.", "The remaining notes are on the crystal's structure and ground state.", "The gap in r²SCAN is typically 20 to 30% too narrow, by our tests."], "structure": {"cell": {"a": 3.943, "c": 28.148}, "sites": [["Mg", "4e", 0, 0, 0.3931], ["Cd", "2a", 0, 0, 0], ["Zn", "4e", 0, 0, 0.2041], ["S", "2c", 0, 0.5, 0.25], ["S", "4f", 0, 0.5, 0.0562], ["S", "4f", 0, 0.5, 0.6581]], "relaxed_in": "r²SCAN", "starting_structure": "a calculated one, made by putting other elements into a structure from the Materials Project or the Crystallography Open Database and relaxing it with the learned potential PET-OMat"}, "values": {"has_imaginary_modes": false, "highest_frequency_cm-1": 416, "optical_frequencies_at_gamma_cm-1": [48, 48, 76, 76, 90, 90, 99, 106, 106, 132, 215, 218, 248, 248, 262, 262, 290, 290, 294, 308, 314, 345, 345, 347, 347, 368, 416], "frequencies_at_zone_boundary_cm-1": {"q = (0, 0, 1)": [32, 32, 36, 36, 58, 60, 75, 75, 91, 91, 106, 106, 149, 204, 233, 248, 248, 262, 262, 290, 290, 306, 313, 320, 345, 345, 347, 347, 416, 416], "q = (1/2, 0, 1/2)": [38, 63, 72, 74, 76, 80, 87, 95, 96, 122, 166, 197, 202, 226, 233, 244, 266, 279, 282, 284, 298, 300, 311, 313, 343, 345, 351, 352, 357, 363], "q = (1/2, 1/2, 0)": [61, 80, 82, 97, 97, 107, 112, 132, 134, 140, 195, 235, 237, 242, 245, 278, 279, 283, 285, 295, 297, 302, 307, 308, 339, 340, 341, 345, 353, 355]}, "dispersion_cm-1": {"(ζ, 0, 0)": {"ζ = 0": [0, 0, 0, 48, 49, 76, 76, 90, 90, 99, 106, 106, 132, 215, 218, 248, 251, 262, 284, 290, 294, 299, 308, 314, 345, 346, 347, 368, 390, 416], "ζ = 1/2*": [38, 64, 72, 73, 74, 80, 90, 93, 95, 122, 166, 197, 202, 226, 233, 244, 266, 279, 282, 284, 298, 300, 312, 313, 343, 345, 351, 351, 357, 363], "ζ = 1": [32, 32, 36, 36, 58, 60, 75, 75, 91, 91, 106, 106, 149, 204, 233, 248, 248, 262, 262, 290, 290, 306, 313, 320, 345, 345, 347, 347, 416, 416]}, "(ζ, ζ, 0)": {"ζ = 0": [0, 0, 0, 48, 49, 76, 76, 90, 90, 99, 106, 106, 132, 215, 218, 248, 251, 262, 284, 290, 294, 299, 308, 314, 345, 346, 347, 368, 390, 416], "ζ = 1/4*": [55, 63, 64, 70, 88, 96, 105, 121, 142, 144, 156, 177, 181, 217, 218, 269, 271, 274, 280, 290, 290, 298, 302, 302, 338, 351, 355, 358, 359, 372], "ζ = 1/2": [61, 80, 82, 97, 97, 107, 112, 132, 134, 140, 195, 235, 237, 242, 245, 278, 279, 283, 285, 295, 297, 302, 307, 308, 339, 340, 341, 345, 353, 355]}, "(0, 0, ζ)": {"ζ = 0": [0, 0, 0, 48, 48, 76, 76, 90, 90, 99, 106, 106, 132, 218, 224, 248, 248, 262, 262, 290, 290, 308, 311, 320, 345, 345, 347, 347, 416, 416], "ζ = 1/2*": [18, 18, 30, 45, 45, 75, 75, 85, 91, 91, 106, 106, 142, 210, 230, 248, 248, 262, 262, 290, 290, 307, 312, 320, 345, 345, 347, 347, 416, 416], "ζ = 1": [32, 32, 36, 36, 58, 60, 75, 75, 91, 91, 106, 106, 149, 204, 233, 248, 248, 262, 262, 290, 290, 306, 313, 320, 345, 345, 347, 347, 416, 416]}}, "density_of_states": {"bin_width_cm-1": 25, "percent_of_modes": [0, 3, 8, 11, 8, 5, 3, 4, 5, 5, 5, 16, 7, 8, 10, 1, 0]}, "mean_frequency_cm-1": 219, "mean_frequency_by_element_cm-1": {"Mg": 266, "Cd": 101, "Zn": 144, "S": 253}, "debye_temperature_of_the_mean_frequency_K": 420, "widest_gap_cm-1": 17, "branch_groups": [{"branches": 24, "range_cm-1": [0, 320], "kinetic_energy_percent": {"S": 51, "Zn": 25, "Cd": 12, "Mg": 11}}, {"branches": 6, "range_cm-1": [337, 416], "kinetic_energy_percent": {"Mg": 54, "S": 45}}], "zero_point_energy_meV_per_atom": 40.7, "vibrational_free_energy_meV_per_atom": {"50 K": 40, "100 K": 37, "200 K": 21, "298 K": -4, "600 K": -124, "1000 K": -341}, "vibrational_entropy_J_per_K_mol_atoms": {"50 K": 3.3, "100 K": 9.4, "200 K": 20.7, "298 K": 29.1, "600 K": 45.6, "1000 K": 58.1}, "isochoric_heat_capacity_J_per_K_mol_atoms": {"50 K": 5.8, "100 K": 12.4, "200 K": 19.8, "298 K": 22.4, "600 K": 24.3, "1000 K": 24.7}, "isochoric_specific_heat_at_298_K_J_per_g_K": 0.495, "mean_on_site_force_constant_N_per_m": {"Mg": 118, "Cd": 104, "Zn": 102, "S": 136}, "rms_displacement_along_one_axis_at_298_K_Å": {"Mg": 0.113, "Cd": 0.126, "Zn": 0.109, "S": 0.104}, "rms_displacement_along_one_axis_at_0_K_Å": {"Mg": 0.059, "Cd": 0.046, "Zn": 0.048, "S": 0.052}, "rms_displacement_by_axis_at_298_K_Å": {"Mg": {"c": 0.113, "perpendicular to c": 0.113}, "Cd": {"c": 0.123, "perpendicular to c": 0.127}, "Zn": {"c": 0.114, "perpendicular to c": 0.107}, "S": {"c": 0.105, "perpendicular to c": 0.103}}}, "ground_state": {"method": "r²SCAN", "program": "dft", "energy_above_hull_meV_per_atom": 26, "magnetic_order": "none"}, "notes_on_the_results": {"notes": ["For the interpolation, each force constant, apart from the dipoles' part, which is summed by Ewald's method, is shared among its pair's periodic images, with weights that fall as the seventh power of their distance, and the shares are then adjusted to meet Born and Huang's conditions of rotational invariance and zero stress. That leaves the modes at the superlattice's own wavevectors as they were calculated.", "The optical frequencies at Γ are without the shift of the longitudinal modes, which takes none above the highest.", "The zone's boundary is listed only where a wave doubles the cell. The softest mode there has 34% of its kinetic energy on Zn, 30% on S and 28% on Cd, and moves the atoms mostly perpendicular to c.", "The dispersion's lines are in the reciprocal axes of the conventional cell, and run from Γ up to the wave that doubles the primitive cell. A point with * is interpolated, which is least sure for the lowest branches, and can make a real mode imaginary, or an imaginary one real. At ζ = 0 the longitudinal modes have their shift for that direction. On a superlattice under 10 Å across, a low mode with * can be off by half or more, as one was in our test of HfVGe."]}, "run_times": {"this_property": ["r²SCAN single point (10 atoms, 200 k-points): 18 s on 4 vCPUs (AMD EPYC).", "r²SCAN single point, 46 runs: from 10 s (10 atoms, 200 k-points) to 37 s (20 atoms, 100 k-points) on 16 vCPUs, summing to 17 min.", "r²SCAN DFPT permittivity and Born charges with their ground state (10 atoms, 81 k-points, further k-points of its own for the field's response): 18 s on 16 vCPUs (AMD EPYC).", "phonopy, phonon spectrum and thermal properties from given force constants (10 atoms): 2 s on 4 vCPUs (Intel Xeon).", "phonopy, phonon spectrum and thermal properties from given force constants (10 atoms): 14 s on 1 vCPU (Intel Xeon).", "phonopy, phonon density of states from given force constants (10 atoms): 5 s on 1 vCPU (Intel Xeon).", "phonopy, phonon dispersion from given force constants (10 atoms): 1 s on 1 vCPU (Intel Xeon).", "Together these used 4.7 vCPU-hours."]}}